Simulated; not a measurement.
{"series": "The ions of RuF₂₋ₙ(OH)ₙ, in the gas", "what_changes": "the number of F ligands that OH replaces, n", "about": "These values are gathered from the members' own records, and the series may have further members that aren't given here. A pair of members is compared in the methods that have both. The methods disagree on it if two put it in opposite orders, each by more than any stated margin, and it's otherwise too close to tell if one is within that margin. Signs are counted likewise. A percentage is null where the mean size is within the margin. Agreement between methods doesn't show that they're right.", "quantities": [{"quantity": "the vertical ionisation energy, in eV", "methods_and_checks": ["Single points in PySCF, in a triple-zeta basis with diffuse functions (quadruple zeta for CCSD(T)), on ωB97X-D3(BJ) structures, with a shared spin–orbit shift and, unless the value is vertical, zero-point energy. A member may never have been made. The check that follows covers only the members that are marked as within it. On 24 measured vertical ionisation energies of transition metals' compounds (d⁰ and d¹⁰ halides and oxides, metallocenes and two carbonyls), ωB97M-V is off by a mean of 0.22 eV (2.3%), which passes the limit of 5% that was set beforehand, as do its trends."], "members": [{"member": "RuF2", "ωB97M-V": 10.5, "PBE0-D3(BJ)": 10.53, "r²SCAN-D4": 10.35, "B2GP-PLYP-D3(BJ)": 10.59, "CCSD(T)": 10.67}, {"member": "RuF(OH)", "ωB97M-V": 9.77, "PBE0-D3(BJ)": 9.77, "r²SCAN-D4": 9.6, "B2GP-PLYP-D3(BJ)": 9.82, "CCSD(T)": 9.92}, {"member": "Ru(OH)2", "ωB97M-V": 9.08, "PBE0-D3(BJ)": 9.05, "r²SCAN-D4": 8.82, "B2GP-PLYP-D3(BJ)": 9.11, "CCSD(T)": 9.18}], "agreement": {"margin": 0.05, "all methods": {"on_each_member's_sign": {"agree": 3, "disagree": 0}, "on_each_pair's_order": {"agree": 3, "disagree": 0}}, "PBE0-D3(BJ) against ωB97M-V": {"on_each_member's_sign": {"agree": 3, "disagree": 0}, "on_each_pair's_order": {"agree": 3, "disagree": 0}, "mean_difference": 0.0, "mean_absolute_difference_as_percent_of_the_mean_size": 0.2, "mean_absolute_difference_in_changes_between_members_as_percent_of_their_mean_size": 4.2}, "r²SCAN-D4 against ωB97M-V": {"on_each_member's_sign": {"agree": 3, "disagree": 0}, "on_each_pair's_order": {"agree": 3, "disagree": 0}, "mean_difference": -0.193, "mean_absolute_difference_as_percent_of_the_mean_size": 2.0, "mean_absolute_difference_in_changes_between_members_as_percent_of_their_mean_size": 7.7}, "B2GP-PLYP-D3(BJ) against ωB97M-V": {"on_each_member's_sign": {"agree": 3, "disagree": 0}, "on_each_pair's_order": {"agree": 3, "disagree": 0}, "mean_difference": 0.0567, "mean_absolute_difference_as_percent_of_the_mean_size": 0.6, "mean_absolute_difference_in_changes_between_members_as_percent_of_their_mean_size": 4.2}, "CCSD(T) against ωB97M-V": {"on_each_member's_sign": {"agree": 3, "disagree": 0}, "on_each_pair's_order": {"agree": 3, "disagree": 0}, "mean_difference": 0.14, "mean_absolute_difference_as_percent_of_the_mean_size": 1.4, "mean_absolute_difference_in_changes_between_members_as_percent_of_their_mean_size": 4.9}}}, {"quantity": "the adiabatic ionisation energy, in eV", "methods_and_checks": ["Single points in PySCF, in a triple-zeta basis with diffuse functions (quadruple zeta for CCSD(T)), on ωB97X-D3(BJ) structures, with a shared spin–orbit shift and, unless the value is vertical, zero-point energy. A member may never have been made. Each ion has the lowest form that any start reached. Other isomers weren't searched for, and may lie lower. The check that follows covers only the members that are marked as within it. On 23 measured adiabatic ionisation energies of transition metals' compounds (small oxides, carbonyls, Cp compounds and three monofluorides), ωB97M-V is off by a mean of 0.22 eV (2.9%), which passes the limit of 5% that was set beforehand, as do its trends."], "members": [{"member": "RuF2", "ωB97M-V": 10.29, "PBE0-D3(BJ)": 10.31, "r²SCAN-D4": 10.21, "B2GP-PLYP-D3(BJ)": 10.4, "CCSD(T)": 10.49}, {"member": "RuF(OH)", "note": "The doublet of RuF(OH)⁺ lies too close to its quartet to be sure of its spin.", "ωB97M-V": 9.46, "PBE0-D3(BJ)": 9.42, "r²SCAN-D4": 9.24, "B2GP-PLYP-D3(BJ)": 9.48, "CCSD(T)": 9.56}, {"member": "Ru(OH)2", "note": "The doublet of Ru(OH)2⁺ lies too close to its quartet to be sure of its spin.", "ωB97M-V": 8.68, "PBE0-D3(BJ)": 8.61, "r²SCAN-D4": 8.43, "B2GP-PLYP-D3(BJ)": 8.63, "CCSD(T)": 8.74}], "agreement": {"margin": 0.05, "all methods": {"on_each_member's_sign": {"agree": 3, "disagree": 0}, "on_each_pair's_order": {"agree": 3, "disagree": 0}}, "PBE0-D3(BJ) against ωB97M-V": {"on_each_member's_sign": {"agree": 3, "disagree": 0}, "on_each_pair's_order": {"agree": 3, "disagree": 0}, "mean_difference": -0.03, "mean_absolute_difference_as_percent_of_the_mean_size": 0.5, "mean_absolute_difference_in_changes_between_members_as_percent_of_their_mean_size": 5.6}, "r²SCAN-D4 against ωB97M-V": {"on_each_member's_sign": {"agree": 3, "disagree": 0}, "on_each_pair's_order": {"agree": 3, "disagree": 0}, "mean_difference": -0.183, "mean_absolute_difference_as_percent_of_the_mean_size": 1.9, "mean_absolute_difference_in_changes_between_members_as_percent_of_their_mean_size": 10.6}, "B2GP-PLYP-D3(BJ) against ωB97M-V": {"on_each_member's_sign": {"agree": 3, "disagree": 0}, "on_each_pair's_order": {"agree": 3, "disagree": 0}, "mean_difference": 0.0267, "mean_absolute_difference_as_percent_of_the_mean_size": 0.6, "mean_absolute_difference_in_changes_between_members_as_percent_of_their_mean_size": 9.9}, "CCSD(T) against ωB97M-V": {"on_each_member's_sign": {"agree": 3, "disagree": 0}, "on_each_pair's_order": {"agree": 3, "disagree": 0}, "mean_difference": 0.12, "mean_absolute_difference_as_percent_of_the_mean_size": 1.3, "mean_absolute_difference_in_changes_between_members_as_percent_of_their_mean_size": 8.7}}}, {"quantity": "the adiabatic electron affinity, in eV", "methods_and_checks": ["Single points in PySCF, in a triple-zeta basis with diffuse functions (quadruple zeta for CCSD(T)), on ωB97X-D3(BJ) structures, with a shared spin–orbit shift and, unless the value is vertical, zero-point energy. A member may never have been made. Each ion has the lowest form that any start reached. Other isomers weren't searched for, and may lie lower. The check that follows covers only the members that are marked as within it. On 36 measured adiabatic electron affinities of transition metals' compounds (mostly oxides and carbonyls, with only two halides), ωB97M-V is off by a mean of 0.20 eV (9.8%), which passes the limit of 12% that was set beforehand, as do its trends."], "members": [{"member": "RuF2", "ωB97M-V": 2.02, "PBE0-D3(BJ)": 1.82, "r²SCAN-D4": 1.88, "B2GP-PLYP-D3(BJ)": 2.0, "CCSD(T)": 2.01}, {"member": "RuF(OH)", "note": "In r²SCAN-D4, RuF(OH)⁻ slid away from the electronic state that it started in.", "ωB97M-V": 1.78, "PBE0-D3(BJ)": 1.59, "r²SCAN-D4": 1.66, "B2GP-PLYP-D3(BJ)": 1.77, "CCSD(T)": 1.81}, {"member": "Ru(OH)2", "ωB97M-V": 1.57, "PBE0-D3(BJ)": 1.39, "r²SCAN-D4": 1.46, "B2GP-PLYP-D3(BJ)": 1.58, "CCSD(T)": 1.64}], "agreement": {"margin": 0.05, "all methods": {"on_each_member's_sign": {"agree": 3, "disagree": 0}, "on_each_pair's_order": {"agree": 3, "disagree": 0}}, "PBE0-D3(BJ) against ωB97M-V": {"on_each_member's_sign": {"agree": 3, "disagree": 0}, "on_each_pair's_order": {"agree": 3, "disagree": 0}, "mean_difference": -0.19, "mean_absolute_difference_as_percent_of_the_mean_size": 10.6, "mean_absolute_difference_in_changes_between_members_as_percent_of_their_mean_size": 4.4}, "r²SCAN-D4 against ωB97M-V": {"on_each_member's_sign": {"agree": 3, "disagree": 0}, "on_each_pair's_order": {"agree": 3, "disagree": 0}, "mean_difference": -0.123, "mean_absolute_difference_as_percent_of_the_mean_size": 6.9, "mean_absolute_difference_in_changes_between_members_as_percent_of_their_mean_size": 6.7}, "B2GP-PLYP-D3(BJ) against ωB97M-V": {"on_each_member's_sign": {"agree": 3, "disagree": 0}, "on_each_pair's_order": {"agree": 3, "disagree": 0}, "mean_difference": -0.00667, "mean_absolute_difference_as_percent_of_the_mean_size": 0.7, "mean_absolute_difference_in_changes_between_members_as_percent_of_their_mean_size": 6.7}, "CCSD(T) against ωB97M-V": {"on_each_member's_sign": {"agree": 3, "disagree": 0}, "on_each_pair's_order": {"agree": 3, "disagree": 0}, "mean_difference": 0.03, "mean_absolute_difference_as_percent_of_the_mean_size": 2.0, "mean_absolute_difference_in_changes_between_members_as_percent_of_their_mean_size": 17.8}}}, {"quantity": "the peak of the total cross section for ionisation by electrons, in Å²", "methods_and_checks": ["The binary-encounter-Bethe (BEB) model, on PySCF's Hartree–Fock orbitals with its threshold moved to DFT's ionisation energy, or on G₀W₀'s levels from ωB97X-D3(BJ). Both have core potentials beyond Ne. On 1 measured peak cross section of a transition metal's compound, BEB on Hartree–Fock's levels is off by 0.30 Å² (2.0%), but that is too few to judge."], "members": [{"member": "RuF2", "BEB on Hartree–Fock's levels": 6.28, "BEB on G₀W₀'s levels": 7.77}, {"member": "RuF(OH)", "BEB on Hartree–Fock's levels": 7.29, "BEB on G₀W₀'s levels": 9.0}, {"member": "Ru(OH)2", "BEB on Hartree–Fock's levels": 8.44, "BEB on G₀W₀'s levels": 10.4}], "agreement": {"BEB on G₀W₀'s levels against BEB on Hartree–Fock's levels": {"on_each_member's_sign": {"agree": 3, "disagree": 0}, "on_each_pair's_order": {"agree": 3, "disagree": 0}, "mean_difference": 1.72, "mean_absolute_difference_as_percent_of_the_mean_size": 23.4, "mean_absolute_difference_in_changes_between_members_as_percent_of_their_mean_size": 21.8}}}, {"quantity": "the mean static electronic polarisability, in Å³", "methods_and_checks": ["ωB97M-V without its VV10 term, in PySCF, with all electrons in x2c-TZVPPall and diffuse functions. The polarisability is the electronic part alone, from the dipole in small static fields. The check that follows covers only the members that are marked as within it. On 16 measured polarisabilities (of hydrides, halides, three metallocenes and OsO4), ωB97M-V is off by a mean of 0.31 Å³ (3.6%), which passes the limit of 6% that was set beforehand, as do its trends."], "members": [{"member": "RuF2", "ωB97M-V": 4.79}, {"member": "RuF(OH)", "ωB97M-V": 5.82}, {"member": "Ru(OH)2", "ωB97M-V": 6.92}]}]}